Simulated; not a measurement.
{"material": "amorphous SiO₂/largely crystalline HfO₂ with an oxide layer of 75% Nb and 25% Te", "family": "dipole layers between amorphous silica and largely crystalline hafnia", "design": {"dopant": "Te", "codopant": "Nb", "share": 75}, "added_cations_1e14_per_cm2": {"Nb": 5.44, "Te": 1.81}, "method": "Learned potentials made this structure. NEP89 quenched the two films, and PET-MAD relaxed them, and then, with every mass set to 25 u, melted the middle of the stack at 5000 K, held it at 3200 K for 4.5 ps, cooled it to 1400 K in 9 ps and then to 100 K, and relaxed it. r²SCAN at 500 eV (PAW, Γ point, dipole correction) then relaxed it for up to 12 steps, towards 0.12 eV/Å. Atoms tagged 0 stayed where the potentials put them, and those tagged 2 moved as one body. The undoped stacks' and crystalline oxides' values were calculated beforehand in the DFT code, with the same PAW files. A threshold shift is the vacuum step of a blank, which is the same stack with a layer of HfO₂, less this stack's.", "check_against_measurements": "This method missed its check: for six elements, differences between mean shifts were 0.32 V off, where 0.25 was allowed and predicting no change gives 0.44. That supports a large change's direction, and not its size. The other quantities are unchecked. No measured shift was compared for Nb. No measured shift was compared for Te.", "limits": "There is no silicon channel, gate metal or fixed charge, and the layer was put at the interface by hand. The potentials have no explicit long-range electrostatics. PET-MAD's energies favour large dipoles more than r²SCAN's do, so it probably exaggerates differences between layers. The slab's free faces can set its gap. The melt's height is fixed by an assumed volume for each oxide, which the added thickness mostly repeats.", "note": "This is one small glass. Its step scatters from glass to glass by 0.6 to 1.2 V, depending on the layer, so only the mean of many is a prediction. A state's shares are as the DFT code divides it among the atoms, and another division would give other shares.", "zero_of_the_shifts": "The blank only adds HfO₂ to HfO₂, which should shift nothing, yet its vacuum step lies 0.26 ± 0.05 V from that of the stack with no layer, for an unknown cause. So the zero of these shifts is unsure by about that much, and those from the blank were mostly more negative than the measured ones.", "threshold_shift_of_all_cells_V": {"mean": -0.487, "standard_error": 0.064, "cells": 126, "mean_from_the_stack_with_no_layer": -0.21}, "r2SCAN": {"vacuum_step_hafnia_less_silica_eV": -0.582, "slab_gap_eV": 3.612, "highest_filled_state_shares": {"O": 0.95, "Si": 0.0, "Hf": 0.04, "Nb": 0.0, "Te": 0.0}, "lowest_empty_state_shares": {"O": 0.32, "Si": 0.0, "Hf": 0.03, "Nb": 0.62, "Te": 0.02}, "threshold_shift_V": -0.185, "largest_force_left_eV_per_angstrom": 0.107, "dopants": {"Nb": {"effective_coordination_number": 4.54, "oxygen_bond_angstrom": 1.904, "share_of_its_oxygens_on_Si": 0.16, "share_of_its_oxygens_on_Hf": 0.6}, "Te": {"effective_coordination_number": 2.9, "oxygen_bond_angstrom": 1.865, "share_of_its_oxygens_on_Si": 0.0, "share_of_its_oxygens_on_Hf": 0.6}}, "Si_O_Si_bridges": 46, "oxygens_on_one_Si": 4, "O_O_bonds": 0}, "structure_from_the_learned_potentials": {"cell_angstrom": [10.5, 10.5, 30.0], "elements": "O Si Si O O Si Si O O Si O O O O O O Si Si O O O O O Si O O O O O Si O O Si Si Si O O O O O Si O Si O O Si O Si O O O O O O Si Si Si O Si O Si O O O O O Si Si Si O O O O O Hf O O O O O Hf O Hf O Hf O O O O Hf O O O O O Hf O Hf Hf O Hf O O Hf Hf O O O O Hf O O Hf O O Hf Hf O Hf Hf O Hf Hf O O O Hf O O O O Hf O Hf O O Hf Hf O O O O O O O O O O O O Nb Nb O Nb O O Nb O Nb O O O Te O O O Nb Te O O O", "tags": "100010010110110111110011000011111010011100101100100110011100101100100111222212212121221211222221122221211212112212211212111111212112211222111111111111111111111111111111111", "positions_angstrom": [[0.914, 3.277, 10.542], [0.858, 0.258, 6.59], [0.683, 7.931, 6.242], [0.767, 7.976, 7.872], [7.769, 5.472, 11.857], [5.648, 7.048, 6.496], [1.409, 3.101, 6.655], [3.622, 7.495, 12.36], [6.904, 7.275, 5.444], [2.957, 1.45, 11.96], [10.331, 9.945, 11.984], [8.52, 2.298, 8.117], [2.287, 2.681, 12.806], [4.525, 1.57, 12.397], [2.857, 6.079, 7.962], [2.344, 0.022, 12.395], [2.198, 6.716, 12.142], [6.422, 5.862, 12.656], [8.955, 7.743, 11.218], [1.788, 9.069, 10.31], [10.346, 3.455, 6.396], [1.143, 9.414, 5.708], [10.292, 3.641, 12.742], [9.191, 9.326, 11.007], [4.306, 6.373, 5.84], [8.108, 4.556, 6.896], [7.948, 8.412, 7.529], [8.141, 2.042, 5.644], [7.852, 10.13, 11.481], [7.656, 2.579, 9.5], [9.604, 1.147, 17.244], [2.056, 6.415, 10.548], [4.821, 7.919, 11.346], [8.178, 8.204, 5.908], [6.45, 10.362, 10.699], [1.36, 10.481, 8.113], [1.685, 6.778, 5.714], [2.92, 1.781, 10.366], [6.556, 9.288, 9.509], [1.228, 7.939, 12.645], [8.206, 0.493, 6.198], [6.148, 6.028, 7.644], [10.028, 3.76, 11.153], [6.993, 0.261, 7.292], [1.946, 5.318, 12.895], [1.334, 9.38, 11.868], [1.627, 2.932, 8.242], [8.802, 3.104, 6.721], [9.854, 9.484, 9.524], [5.395, 8.51, 7.226], [6.852, 3.969, 9.147], [9.997, 5.323, 10.743], [4.478, 7.02, 9.975], [9.749, 0.4, 6.712], [2.838, 5.842, 6.368], [2.256, 3.118, 9.698], [8.678, 6.237, 10.746], [6.405, 5.119, 17.236], [6.639, 9.308, 7.961], [1.596, 1.596, 6.022], [1.296, 3.87, 13.345], [2.412, 4.269, 6.082], [5.103, 9.584, 11.341], [6.617, 1.398, 10.069], [9.667, 7.594, 5.718], [8.064, 9.692, 5.203], [3.249, 5.976, 9.536], [0.899, 9.18, 8.963], [7.376, 5.182, 8.213], [8.166, 6.176, 9.213], [6.474, 5.715, 14.264], [3.345, 4.34, 9.781], [4.684, 6.575, 22.986], [4.354, 8.324, 24.797], [3.205, 10.075, 24.371], [7.163, 4.825, 24.75], [8.628, 4.794, 21.008], [9.607, 8.328, 24.794], [7.205, 10.078, 22.791], [10.397, 4.939, 17.539], [0.542, 1.325, 23.264], [6.241, 6.7, 19.209], [5.798, 4.824, 23.272], [3.664, 9.978, 18.92], [3.208, 3.074, 24.368], [1.91, 4.83, 24.747], [3.421, 4.533, 20.345], [7.211, 6.569, 22.789], [3.664, 1.949, 18.185], [7.611, 10.057, 20.736], [4.681, 3.075, 22.978], [4.68, 10.077, 22.986], [9.933, 6.578, 22.981], [1.909, 1.325, 24.737], [9.606, 4.83, 24.797], [2.211, 10.096, 20.606], [3.312, 8.341, 20.844], [8.461, 6.575, 24.374], [5.796, 1.327, 23.276], [9.604, 1.321, 24.792], [8.46, 3.076, 24.379], [1.932, 9.397, 16.222], [1.956, 3.079, 22.784], [2.165, 2.998, 20.711], [5.087, 5.031, 19.002], [7.212, 3.075, 22.793], [3.409, 1.329, 20.802], [9.932, 3.079, 22.989], [0.805, 1.25, 21.11], [10.003, 1.429, 19.304], [9.926, 10.075, 22.976], [7.165, 8.324, 24.743], [10.107, 4.765, 19.527], [1.956, 10.072, 22.784], [1.96, 6.574, 22.784], [7.423, 3.114, 20.654], [7.479, 6.508, 20.742], [4.35, 1.329, 24.796], [4.925, 8.315, 19.419], [3.208, 6.574, 24.372], [9.708, 9.859, 15.006], [4.995, 1.193, 19.512], [2.454, 6.418, 20.616], [3.776, 6.643, 19.085], [0.939, 4.754, 21.17], [8.83, 3.156, 19.123], [0.547, 4.829, 23.27], [3.956, 3.693, 14.623], [1.913, 8.327, 24.741], [8.576, 1.377, 20.824], [0.723, 8.644, 20.987], [8.46, 10.074, 24.373], [7.162, 1.329, 24.752], [0.223, 8.248, 15.824], [6.06, 8.343, 21.161], [4.353, 4.821, 24.791], [0.546, 8.328, 23.266], [5.794, 8.326, 23.272], [6.596, 3.026, 13.855], [6.116, 1.329, 21.204], [6.066, 4.87, 21.044], [10.234, 8.371, 17.664], [8.928, 6.536, 19.227], [1.293, 0.223, 18.768], [2.296, 1.734, 16.161], [7.267, 10.21, 16.441], [6.243, 10.102, 19.243], [4.443, 0.226, 16.291], [5.291, 8.26, 17.287], [6.136, 7.358, 12.101], [3.9, 2.936, 16.524], [2.547, 0.251, 17.27], [0.878, 3.045, 19.215], [10.448, 5.29, 15.8], [3.772, 4.478, 17.418], [8.595, 8.235, 20.993], [9.991, 8.115, 19.518], [5.908, 3.023, 19.225], [6.853, 4.36, 15.669], [5.767, 2.772, 16.286], [9.372, 6.779, 15.32], [5.23, 4.838, 12.132], [8.718, 0.791, 15.674], [0.904, 6.616, 19.444], [9.236, 9.961, 19.411], [1.331, 6.571, 15.754], [4.984, 3.263, 13.173], [5.619, 9.333, 15.854], [8.754, 2.88, 10.669], [1.02, 3.913, 14.912], [8.627, 4.097, 15.638]]}, "structure_after_r2SCAN": {"cell_angstrom": [10.5, 10.5, 30.0], "elements": "O Si Si O O Si Si O O Si O O O O O O Si Si O O O O O Si O O O O O Si O O Si Si Si O O O O O Si O Si O O Si O Si O O O O O O Si Si Si O Si O Si O O O O O Si Si Si O O O O O Hf O O O O O Hf O Hf O Hf O O O O Hf O O O O O Hf O Hf Hf O Hf O O Hf Hf O O O O Hf O O Hf O O Hf Hf O Hf Hf O Hf Hf O O O Hf O O O O Hf O Hf O O Hf Hf O O O O O O O O O O O O Nb Nb O Nb O O Nb O Nb O O O Te O O O Nb Te O O O", "tags": "100010010110110111110011000011111010011100101100100110011100101100100111222212212121221211222221122221211212112212211212111111212112211222111111111111111111111111111111111", "positions_angstrom": [[0.946, 3.16, 10.556], [0.858, 0.258, 6.59], [0.683, 7.931, 6.242], [0.767, 7.976, 7.872], [7.821, 5.448, 11.805], [5.648, 7.048, 6.496], [1.409, 3.101, 6.655], [3.712, 7.471, 12.382], [6.904, 7.275, 5.444], [3.121, 1.545, 11.98], [10.372, 9.975, 11.985], [8.52, 2.298, 8.117], [2.5, 2.817, 12.816], [4.68, 1.615, 12.454], [2.857, 6.079, 7.962], [2.403, 0.142, 12.372], [2.255, 6.785, 12.144], [6.58, 5.893, 12.746], [9.064, 7.704, 11.216], [1.812, 9.132, 10.3], [10.346, 3.455, 6.396], [1.143, 9.414, 5.708], [10.41, 3.623, 12.769], [9.246, 9.302, 11.024], [4.306, 6.373, 5.84], [8.108, 4.556, 6.896], [7.948, 8.412, 7.529], [8.141, 2.042, 5.644], [7.89, 10.075, 11.488], [7.681, 2.587, 9.519], [10.78, 1.102, 17.663], [2.086, 6.496, 10.545], [4.905, 7.895, 11.376], [8.178, 8.204, 5.908], [6.494, 10.348, 10.716], [1.36, 10.481, 8.113], [1.685, 6.778, 5.714], [3.06, 1.834, 10.373], [6.574, 9.294, 9.504], [1.346, 8.044, 12.65], [8.206, 0.493, 6.198], [6.148, 6.028, 7.644], [10.092, 3.718, 11.182], [6.993, 0.261, 7.292], [1.94, 5.406, 12.894], [1.402, 9.477, 11.863], [1.627, 2.932, 8.242], [8.802, 3.104, 6.721], [9.862, 9.477, 9.524], [5.395, 8.51, 7.226], [6.852, 3.969, 9.147], [10.067, 5.269, 10.723], [4.535, 6.999, 9.996], [9.749, 0.4, 6.712], [2.838, 5.842, 6.368], [2.292, 3.109, 9.698], [8.757, 6.205, 10.72], [7.065, 5.3, 17.32], [6.639, 9.308, 7.961], [1.596, 1.596, 6.022], [1.412, 3.923, 13.358], [2.412, 4.269, 6.082], [5.16, 9.566, 11.361], [6.672, 1.385, 10.09], [9.667, 7.594, 5.718], [8.064, 9.692, 5.203], [3.265, 6.004, 9.542], [0.899, 9.18, 8.963], [7.376, 5.182, 8.213], [8.221, 6.155, 9.191], [6.918, 5.838, 14.328], [3.328, 4.374, 9.793], [5.958, 6.568, 23.361], [5.628, 8.317, 25.172], [4.479, 10.068, 24.746], [8.436, 4.818, 25.126], [9.875, 4.777, 21.349], [10.881, 8.321, 25.169], [8.479, 10.071, 23.167], [11.383, 4.846, 17.783], [1.815, 1.318, 23.64], [7.449, 6.606, 19.562], [7.072, 4.817, 23.648], [4.911, 9.934, 19.291], [4.482, 3.068, 24.744], [3.184, 4.823, 25.122], [4.637, 4.575, 20.75], [8.485, 6.562, 23.165], [4.938, 1.802, 18.402], [8.861, 10.05, 21.12], [5.955, 3.068, 23.353], [5.954, 10.071, 23.362], [11.206, 6.572, 23.356], [3.183, 1.318, 25.112], [10.88, 4.823, 25.173], [3.492, 10.09, 20.989], [4.603, 8.35, 21.238], [9.735, 6.568, 24.749], [7.07, 1.32, 23.651], [10.878, 1.314, 25.168], [9.734, 3.069, 24.754], [3.018, 9.262, 16.636], [3.23, 3.072, 23.16], [3.383, 3.029, 21.098], [6.203, 5.02, 19.351], [8.485, 3.069, 23.168], [4.646, 1.364, 21.092], [11.206, 3.072, 23.364], [2.068, 1.253, 21.485], [11.244, 1.41, 19.72], [11.2, 10.068, 23.351], [8.439, 8.318, 25.118], [11.318, 4.751, 19.843], [3.23, 10.065, 23.159], [3.234, 6.568, 23.16], [8.642, 3.109, 21.017], [8.704, 6.479, 21.106], [5.624, 1.323, 25.172], [6.189, 8.294, 19.785], [4.482, 6.567, 24.747], [10.794, 9.929, 15.373], [6.246, 1.191, 19.84], [3.633, 6.476, 20.978], [4.962, 6.677, 19.44], [2.157, 4.763, 21.527], [10.046, 3.117, 19.494], [1.821, 4.822, 23.645], [4.368, 3.563, 14.975], [3.187, 8.32, 25.116], [9.826, 1.378, 21.231], [2.045, 8.535, 21.353], [9.733, 10.067, 24.748], [8.436, 1.322, 25.127], [1.224, 8.27, 16.2], [7.339, 8.316, 21.511], [5.626, 4.814, 25.167], [1.819, 8.322, 23.641], [7.068, 8.319, 23.648], [6.895, 3.118, 13.91], [7.354, 1.338, 21.552], [7.309, 4.839, 21.434], [11.421, 8.392, 18.076], [10.14, 6.527, 19.583], [2.524, 0.135, 19.182], [3.216, 1.62, 16.649], [8.351, 10.488, 16.764], [7.496, 10.105, 19.621], [5.507, 0.015, 16.503], [6.656, 8.292, 17.683], [6.228, 7.362, 12.136], [4.697, 2.977, 16.904], [3.727, 0.113, 17.635], [2.12, 3.042, 19.57], [11.094, 5.357, 16.097], [4.63, 4.428, 17.938], [9.857, 8.205, 21.38], [11.224, 8.086, 19.914], [7.108, 3.044, 19.546], [7.437, 4.529, 15.752], [6.524, 2.912, 16.423], [10.123, 6.979, 15.997], [5.316, 4.883, 12.428], [9.917, 0.919, 16.07], [2.118, 6.564, 19.734], [10.49, 9.953, 19.848], [2.073, 6.511, 15.765], [5.216, 3.241, 13.391], [6.885, 9.309, 16.206], [8.788, 2.882, 10.682], [1.291, 3.912, 14.94], [9.227, 4.343, 15.746]]}, "run_times": ["melt and quench of 2 cells with the learned potential PET-MAD, 64 runs (171 atoms): 3,088 to 7,959 s each on 4 vCPUs (AMD EPYC, Intel Xeon).", "r²SCAN relaxation, 128 runs (171 atoms): 127 to 1,144 s each on 16 vCPUs (AMD EPYC, Intel Xeon).", "HSE06 single point, 4 runs (171 atoms): 452 to 833 s each on 16 vCPUs (AMD EPYC, Intel Xeon)."]}